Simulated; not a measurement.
{"formula": "NbPt8Ga2", "space_group": "C2/m", "property": "Bader charges", "method": {"name": "r²SCAN, with Bader's analysis of the density", "program": "our DFT code", "known_error": "In our tests on over 100 crystals, our DFT code's and VASP's mean charges of an element differed by 0.01 e in the median, and by about 0.3 e at most, in perchlorates, where our DFT code's match a calculation with all the electrons."}, "notes": ["Sites are numbered by element in the order of the structure's list, and are given only where an element's atoms differ by 0.05 e or more.", "A Bader charge is not an oxidation state: in a salt it's usually smaller, and in an alloy it also counts how the atoms share the space.", "Our own script averages the atoms' charges, and gives any maximum of the density on a bond between two like atoms of a non-metal or metalloid to those atoms.", "Electrons between the atoms, as in an electride, count as an atom's unless the density has a maximum there.", "The values leave out spin–orbit coupling."], "structure": {"cell": {"a": 14.106, "b": 4.017, "c": 6.379, "beta": 111.11}, "sites": [["Nb", "2a", 0, 0, 0], ["Pt", "4i", 0.1081, 0, 0.458], ["Pt", "4i", 0.1788, 0, 0.9321], ["Pt", "4i", 0.3552, 0, 0.8013], ["Pt", "4i", 0.4601, 0, 0.2718], ["Ga", "4i", 0.2874, 0, 0.347]], "relaxed_in": "r²SCAN", "starting_structure": "a calculated one from the Alexandria database"}, "values": {"mean_charges_e": {"Nb": 1.75, "Pt": -0.45, "Ga": 0.93}, "charges_of_unlike_sites_e": {"Pt1": -0.52, "Pt2": -0.42, "Pt3": -0.48, "Pt4": -0.39}, "mean_basin_volumes_Å3": {"Nb": 11.6, "Pt": 17.1, "Ga": 10.2}}, "ground_state": {"method": "r²SCAN", "program": "our DFT code", "energy_above_hull_meV_per_atom": 69, "magnetic_order": "none"}, "run_times": {"this_property": ["Our DFT code, r²SCAN single point with Bader charges (11 atoms, 540 k-points): 20 s on 16 vCPUs (AMD EPYC)."]}}